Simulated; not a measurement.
{"formula": "NdMnPO", "space_group": "P4/nmm", "property": "surface energy and band edges", "of": {"face": "(0 0 1)", "termination": "half a plane of Mn, with P at 1.38 Å beneath it as cut"}, "method": {"name": "r²SCAN on a slab, with HSE06 for the band edges that are marked so", "program": "our DFT code"}, "notes": ["The cut leaves half of one plane on each side, and a face that ends in a whole plane can have very different values.", "The cut breaks 24.9 Mn–P (2.43 Å) bonds per nm², besides 24.9 Mn–Mn (2.83 Å) contacts, for the two new faces together.", "The slab is bare and stoichiometric. A learned potential (PET-OMat) chose its cut and starting positions, from which r²SCAN relaxed it, with its middle held.", "The remaining notes are on the crystal's structure and ground state.", "Nd is calculated as trivalent, with its 4f electrons held in the core, so their moment and levels are left out. Its PAW file is pslibrary's, regenerated with an added f projector that was set by agreement with VASP.", "r²SCAN can choose the wrong magnetic order, or give one to a crystal that really has none."], "caution": "Some of these results are doubtful; see the notes after them.", "structure": {"origin_choice": 2, "cell": {"a": 4.005, "c": 8.728}, "sites": [["Nd", "2c", 0.25, 0.25, 0.3634], ["Mn", "2a", 0.75, 0.25, 0], ["P", "2c", 0.25, 0.25, 0.8416], ["O", "2b", 0.75, 0.25, 0.5]], "relaxed_in": "r²SCAN", "starting_structure": "a calculated one from the Materials Project", "slab": {"atoms": 24, "thickness_A": 26.2, "surface_cell": {"a": 4.01, "b": 4.01, "gamma": 90.0}}}, "values": {"surface_energy_J_per_m2": null, "ionisation_energy_eV": null, "electron_affinity_eV": null}, "ground_state": {"method": "r²SCAN", "program": "our DFT code", "energy_above_hull_meV_per_atom": 0, "magnetic_order_without_4f_moments": "antiferromagnetic"}, "notes_on_the_results": {"notes": ["The slab, or the cell that it's set against, may not have kept the crystal's state of spins and orbitals, since the slab has under a quarter of that cell's gap. So its figures are unreliable, and none is given as a value.", "The remaining notes are on the crystal's structure and ground state.", "Without a U, the gap in r²SCAN of a compound with moments on an open d shell can be several times too narrow."], "on_the_method": {"known_error": "None applies, since it gives no value."}}, "run_times": {"this_property": ["The learned potential PET-OMat, first guess at the structure, which DFT may not use (8 atoms): 9 s on 4 vCPUs (AMD EPYC).", "The learned potential PET-OMat, screening and relaxations of candidate slabs, 3 runs (at most 96 atoms): from 37 s (1 face) to 4.4 min (13 faces) on 16 vCPUs, summing to 5.8 min.", "Our DFT code, r²SCAN relaxation in a fixed cell, 7 runs (spin-polarised, cell with vacuum): from 22 s (24 atoms, 81 k-points, 2 steps) to 67 s (40 atoms, 18 k-points, 4 steps) on 16 vCPUs, summing to 5.6 min.", "Our DFT code, r²SCAN single point, 10 runs (spin-polarised): from 11 s (8 atoms, 1,568 k-points) to 2.3 min (24 atoms, 196 k-points, cell with vacuum) on 16 vCPUs, summing to 8.4 min.", "Our DFT code, r²SCAN single point, 5 runs (spin-polarised): from 32 s (8 atoms, 196 k-points) to 62 s (8 atoms, 252 k-points) on 4 vCPUs (Intel Xeon), summing to 3.7 min.", "Our DFT code, r²SCAN single point with band energies, 2 runs (21 k-points, bands at 21 k-points, spin-polarised, cell with vacuum): 62 s (40 atoms) and 3.1 min (48 atoms) on 16 vCPUs.", "Our DFT code, r²SCAN single point with band energies, 2 runs (8 atoms, bands at 1 k-point, spin-polarised): 10 s (75 k-points) and 16 s (128 k-points) on 4 vCPUs (Intel Xeon).", "Our DFT code, HSE06 single point with band energies, 2 runs (8 atoms, 75 k-points, spin-polarised): 43 s (bands at 1 k-point) and 2.2 min (bands at 4 k-points) on 16 vCPUs.", "Our DFT code, HSE06 single point, 3 runs (spin-polarised, cell with vacuum): from 12 min (16 atoms, 25 k-points) to 24 min (24 atoms, 8 k-points) on 16 vCPUs, summing to 60 min.", "Together these used 23 vCPU-hours.", "These runs were for 4 cuts of its faces together."]}}